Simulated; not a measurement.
{"formula": "RaGdMn2O5", "space_group": "P4/mmm", "property": "magnetic ground state among collinear orders", "method": {"name": "r²SCAN+U (U = 1.7 eV on Mn)", "program": "dft", "known_error": "On oxides and halides with a U in our tests, it told rightly whether a magnet has a net moment or is an antiferromagnet in 158 of 184, missed measured ordered moments by 0.3 μB on average, and gave an order to 10 of 11 that really have none."}, "notes": ["The moments are spins alone, and a site's is that within a sphere whose radius is about 0.4 of its atom's shortest bond.", "The values with spin–orbit coupling rest on a further run, with no atom moved and the spins started along c. All the others leave it out.", "The polarisation is averaged over about 0.1 eV.", "Moments that are too large can reverse the polarisation's sign, as they do in iron.", "Nearly all the compounds of Ra from which the hull is built are copies of like elements' compounds, so a missing competing phase is likelier than usual."], "caution": "Some of these results are doubtful; see the notes after them.", "structure": {"cell": {"a": 3.977, "c": 7.703}, "sites": [["Ra", "1a", 0, 0, 0], ["Gd", "1b", 0, 0, 0.5], ["Mn", "2h", 0.5, 0.5, 0.2668], ["O", "1c", 0.5, 0.5, 0], ["O", "4i", 0, 0.5, 0.3141]], "relaxed_in": "r²SCAN+U (U = 1.7 eV on Mn)", "starting_structure": "a calculated one, made by putting other elements into a structure from the Materials Project or the Crystallography Open Database, with its cell estimated from like compounds, by learned potentials and a fit to DFT's volumes"}, "values": {"magnetic_order": "ferrimagnetic", "kind_of_order_is_decided_in_this_method": false, "net_moment_μB_per_formula_unit": 7.0, "magnetisation_T": 0.67, "site_moments_μB": {"Gd": 6.9, "Mn": [3.72, -3.72]}, "spin_polarisation_at_fermi_level_percent": 2, "with_spin_orbit": {"sizes_of_spin_moments_μB": {"Gd": 6.87, "Mn": 3.71}, "net_spin_moment_μB_per_formula_unit": 6.96}, "without_it_on_the_same_k_points": {"sizes_of_spin_moments_μB": {"Gd": 6.9, "Mn": 3.72}, "net_spin_moment_μB_per_formula_unit": 6.99}, "list_of_orders": [{"order": "the ground state's order (spins opposed in all of the Mn–Mn pairs at 3.65 Å, none at 3.98 Å, all at 4.14 Å and half of the Gd–Mn pairs at 3.35 Å)", "energy_meV_per_magnetic_atom": -54}, {"order": "spins opposed in none of the Mn–Mn pairs at 3.65 Å, none at 3.98 Å, all at 4.14 Å and all of the Gd–Mn pairs at 3.35 Å", "energy_meV_per_magnetic_atom": -37}, {"order": "spins opposed in all of the Mn–Mn pairs at 3.65 Å, none at 3.98 Å, none at 4.14 Å and half of the Gd–Mn pairs at 3.35 Å", "energy_meV_per_magnetic_atom": -31}, {"order": "Gd opposed to Mn (spins opposed in none of the Mn–Mn pairs at 3.65 Å, none at 3.98 Å, none at 4.14 Å and all of the Gd–Mn pairs at 3.35 Å)", "energy_meV_per_magnetic_atom": -12.2}, {"order": "parallel spins", "energy_meV_per_magnetic_atom": 0}, {"order": "spins opposed in all of the Mn–Mn pairs at 3.65 Å, all at 3.98 Å, all at 4.14 Å and half of the Gd–Mn pairs at 3.35 Å", "energy_meV_per_magnetic_atom": 103}]}, "ground_state": {"method": "r²SCAN+U", "program": "dft", "energy_above_hull_meV_per_atom": 0}, "notes_on_the_results": {"notes": ["By their coarse meshes of k-points, the list's energies can be several meV off.", "The magnetic order is undecided, since most of the net moment is that of Gd spins, alone or in chains or layers, on which the other spins' couplings largely cancel, and no order was obtained that differs only in that these alternate. The values are for the one that ends lowest. Mn spins are opposed in all of the Mn–Mn pairs at 3.59 Å and in none at 3.98 Å. The pairs of Mn spins that O bridges at over 140° are Mn–O–Mn at 3.98 Å (159°), all parallel; and Mn–O–Mn at 4.11 Å (180°), all opposed.", "This is the lowest state found from 14 collinear starts. The list's distances and energies, per Gd or Mn atom, are from rougher runs with fewer k-points, on the structure relaxed from parallel spins. With the two compared states relaxed and with the full k-points, this state lies 58 meV per Gd or Mn atom below parallel spins. The list leaves out further states, from −25 up.", "The electrons with a U may settle in several states, and this is the lowest that a search found in this cell.", "The crystal comes out as a metal with its U, which suits insulators: a U favours moments, and an order of charges or orbitals that would open a gap can be missed."]}}